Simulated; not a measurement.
{"formula": "NaGdSe2", "space_group": "R-3m", "property": "Bader charges", "method": {"name": "r²SCAN+rVV10, with Bader's analysis of the density", "program": "our DFT code", "known_error": "In our tests on over 100 crystals, our DFT code's and VASP's mean charges of an element differed by 0.01 e in the median, and by about 0.3 e at most, in perchlorates, where our DFT code's match a calculation with all the electrons."}, "notes": ["A Bader charge is not an oxidation state: in a salt it's usually smaller, and in an alloy it also counts how the atoms share the space.", "Our own script averages the atoms' charges, and gives any maximum of the density on a bond between two like atoms of a non-metal or metalloid to those atoms.", "The remaining notes are on the crystal's structure and ground state.", "The gap in r²SCAN+rVV10 is typically 20 to 30% too narrow, by our tests.", "r²SCAN+rVV10 can choose the wrong magnetic order, or give one to a crystal that really has none."], "values": {"mean_charges_e": {"Na": 0.86, "Gd": 1.86, "Se": -1.36}, "mean_basin_volumes_Å3": {"Na": 9.5, "Gd": 17.3, "Se": 37.8}}, "structure": {"cell": {"a": 4.155, "c": 20.582}, "sites": [["Na", "3a", 0, 0, 0], ["Gd", "3b", 0, 0, 0.5], ["Se", "6c", 0, 0, 0.2451]], "relaxed_in": "r²SCAN+rVV10", "starting_structure": "a calculated one from the Materials Project"}, "ground_state": {"method": "r²SCAN+rVV10", "program": "our DFT code", "energy_above_hull_meV_per_atom": 0, "magnetic_order": "antiferromagnetic"}, "run_times": {"this_property": ["Our DFT code, r²SCAN+rVV10 single point with Bader charges (8 atoms, 196 k-points, spin-polarised): 23 s on 16 vCPUs (AMD EPYC)."]}}